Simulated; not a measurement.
{"formula": "BiInTe3", "space_group": "P2_1/m", "property": "orbital make-up of the electronic states", "method": {"name": "r²SCAN+rVV10, with Löwdin's projections of the states", "program": "our DFT code", "known_error": "In our tests on 61 crystals, our DFT code and VASP agreed within 0.05 eV on a centre and 1 point on a share nine times in ten, but another choice of orbitals often changes a share by 10 to 60% of itself, and typically moves a centre by 0.1 eV, or by 0.3 for an early metal's d and 0.7 for a metal's p."}, "notes": ["Our DFT code projects the states on free atoms' orbitals, made orthogonal by Löwdin's method, and our own script averages over energy, so counts and shares are approximate.", "A shell's centre is the mean energy of the middle 80% of its filled states, over all its element's atoms, and its marks are the means around their 10% and 90% points. Its count includes its share of the bonds, so a formally empty shell has one too.", "Energies are from the valence-band top, and states are counted down to −17 eV. A shell may have gaps between its marks, so its centre is a mean and needn't be a level. Weight in a distant band can pull a mark far out, and the centre too.", "The shares of the highest filled and the lowest empty state are means over any states that are degenerate with them. Those within 0.3 eV can differ, since a flatter band nearby can outweigh that state.", "The rest of the states lies in shells that aren't named, such as most elements' outer s, or in no orbital, as between the atoms.", "These states are calculated without spin–orbit coupling, which would split Bi 6p, In 5p and Te 5p, and could mix or swap the make-up of the band edges.", "The remaining notes are on the crystal's structure and ground state.", "The ground state's two gaps alone don't show whether spin–orbit coupling has inverted the bands.", "Without spin–orbit coupling, the gap in r²SCAN+rVV10 of a compound of Pb, Bi or Po can be far wider than the real one, as it is in PbTe and Bi₂Te₃.", "With spin–orbit coupling a gap in r²SCAN+rVV10 is usually too narrow, unless the bands are inverted, so it needn't be nearer the real one than the gap without."], "caution": "The crystal's structure or ground state is in some doubt; see the notes after the results.", "structure": {"cell": {"a": 8.136, "b": 4.28, "c": 11.215, "beta": 89.6}, "sites": [["Bi", "2e", 0.2075, 0.25, 0.4351], ["In", "2e", 0.4416, 0.25, 0.8756], ["Te", "2e", 0.0151, 0.25, 0.6734], ["Te", "2e", 0.5078, 0.25, 0.6381], ["Te", "2e", 0.7371, 0.25, 0.0193]], "relaxed_in": "r²SCAN+rVV10", "starting_structure": "a calculated one from the Alexandria database"}, "values": {"filled_shells": {"Bi 6s": {"electrons_per_atom": 2.0, "centre_eV": -10.79, "lower_mark_eV": -12.8, "upper_mark_eV": -4.8}, "Bi 6p": {"electrons_per_atom": 2.5, "centre_eV": null, "lower_mark_eV": null, "upper_mark_eV": -1.7}, "In 5s": {"electrons_per_atom": 1.1, "centre_eV": -6.12, "lower_mark_eV": -11.5, "upper_mark_eV": -3.9}, "In 5p": {"electrons_per_atom": 1.7, "centre_eV": null, "lower_mark_eV": null, "upper_mark_eV": -1.6}, "Te 5s": {"electrons_per_atom": 1.8, "centre_eV": -10.75, "lower_mark_eV": -12.2, "upper_mark_eV": -7.0}, "Te 5p": {"electrons_per_atom": 4.3, "centre_eV": -2.19, "lower_mark_eV": -4.7, "upper_mark_eV": -0.7}}, "shares_within_0.3_eV_of_the_valence_band_top_percent": {"Te 5p": 94, "Bi 6s": 2, "Bi 6p": 1, "In 5p": 1, "the rest": 1}, "shares_within_0.3_eV_of_the_conduction_band_bottom_percent": {"Bi 6p": 55, "Te 5p": 23, "Te 5s": 8, "In 5s": 6, "In 5p": 3, "the rest": 5}, "shares_of_the_highest_filled_state_percent": {"Te 5p": 97, "Bi 6p": 2, "In 5p": 1, "the rest": 1}, "shares_of_the_lowest_empty_state_percent": {"Bi 6p": 56, "Te 5p": 18, "Te 5s": 9, "In 5s": 7, "In 5p": 4, "the rest": 5}}, "ground_state": {"method": "r²SCAN+rVV10", "program": "our DFT code", "energy_above_hull_meV_per_atom": 109, "magnetic_order": "none"}, "notes_on_the_results": {"notes": ["Part of Bi 6p lies far down, among the s bands, which pull its lower mark down to −8.6 eV, and can pull its centre too, which comes out at −3.43 eV, so neither is given as a value.", "Part of In 5p lies far down, among the s bands, which pull its lower mark down to −11.3 eV, and can pull its centre too, which comes out at −4.76 eV, so neither is given as a value.", "The remaining notes are on the crystal's structure and ground state.", "Started from a learned potential's guess instead, DFT relaxes the crystal into another form, with space group P2_1/m and 39.40 Å³ per atom, which is 39 meV per atom lower.", "Another structure of this formula, one built by analogy in space group P2_1/m too but with its atoms arranged differently, lies 77 meV per atom below the crystal."]}, "run_times": {"this_property": ["Our DFT code, r²SCAN+rVV10 single point with density of states (10 atoms, 84 k-points, 455-point k-mesh for the density of states): 29 s on 16 vCPUs (AMD EPYC)."]}}